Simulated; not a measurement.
{"formula": "TiMoGaC", "space_group": "P6_3mc", "property": "Bader charges", "method": {"name": "r²SCAN, with Bader's analysis of the density", "program": "our DFT code", "known_error": "In our tests on over 100 crystals, our DFT code's and VASP's mean charges of an element differed by 0.01 e in the median, and by about 0.3 e at most, in perchlorates, where our DFT code's match a calculation with all the electrons."}, "notes": ["A Bader charge is not an oxidation state: in a salt it's usually smaller, and in an alloy it also counts how the atoms share the space.", "Our own script averages the atoms' charges, and gives any maximum of the density on a bond between two like atoms of a non-metal or metalloid to those atoms.", "Electrons between the atoms, as in an electride, count as an atom's unless the density has a maximum there."], "structure": {"cell": {"a": 3.044, "c": 13.218}, "sites": [["Ti", "2b", "1/3", "2/3", 0], ["Mo", "2b", "1/3", "2/3", 0.3246], ["Ga", "2b", "1/3", "2/3", 0.6636], ["C", "2a", 0, 0, 0.414]], "relaxed_in": "r²SCAN", "starting_structure": "a calculated one from the Open Quantum Materials Database"}, "values": {"mean_charges_e": {"Ti": 1.49, "Mo": 0.85, "Ga": -0.61, "C": -1.74}, "mean_basin_volumes_Å3": {"Ti": 9.5, "Mo": 14.0, "Ga": 18.8, "C": 10.8}}, "ground_state": {"method": "r²SCAN", "program": "our DFT code", "energy_above_hull_meV_per_atom": 18, "magnetic_order": "none"}, "run_times": {"this_property": ["Our DFT code, r²SCAN single point with Bader charges (8 atoms, 1,024 k-points): 30 s on 4 vCPUs (AMD EPYC)."]}}